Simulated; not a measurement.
{"formula": "SrO2", "space_group": "Pnma", "property": "elastic stiffness", "method": {"name": "r²SCAN, from the stresses under strains of about 1% with the atoms relaxed, at 0 K", "program": "dft", "known_error": "In our tests of r²SCAN on semiconductors and insulators without moments, the bulk modulus was typically 6% from the measured one (167 crystals), and the shear modulus 4%, mostly too high (57)."}, "notes": ["The constants are the independent ones, in Voigt's notation, with x along a and y in the plane of a and b.", "The remaining notes are on the crystal's structure and ground state.", "The crystal's structure is within 0.1 Å of space group Immm.", "The gap in r²SCAN is typically 20 to 30% too narrow, by our tests."], "caution": "Some of these results are doubtful; see the notes after them.", "values": {"bulk_modulus_GPa": null, "shear_modulus_GPa": null, "young_modulus_GPa": null, "poisson_ratio": null, "elastically_stable": false, "elastic_constants_GPa": {"C11": 106, "C12": 48.7, "C13": 52.4, "C22": 216, "C23": 26.9, "C33": 97.3, "C44": 35.3, "C55": -10.9, "C66": 52.3}, "density_g_per_cm3": 4.36}, "measured": ["Measured on SrO2 (I4/mmm): density 4.78 g/cm³.", "Measured on SrO2 (tetragonal, I4/mmm): density 4.71 g/cm³ (X-ray density)."], "structure": {"cell": {"a": 8.463, "b": 4.895, "c": 4.402}, "sites": [["Sr", "4c", 0.125, 0.25, 0.2432], ["O", "4c", 0.3708, 0.25, 0.5745], ["O", "4c", 0.3794, 0.25, 0.9141]], "relaxed_in": "r²SCAN", "starting_structure": "a calculated one from the Materials Project"}, "ground_state": {"method": "r²SCAN", "program": "dft", "energy_above_hull_meV_per_atom": 23, "magnetic_order": "none"}, "notes_on_the_results": {"notes": ["The crystal is mechanically unstable, and has no moduli: the strain ε₅ lowers its energy.", "The remaining notes are on the crystal's structure and ground state.", "The crystal's relaxation moved far from the starting structure.", "The crystal lies 23 meV per atom above another structure of this formula, one from OQMD in space group C2/c.", "Another structure of this formula, a measured one (COD 1010114) in space group I4/mmm, lies 13 meV per atom below the crystal."]}, "run_times": {"this_property": ["r²SCAN relaxation in a fixed cell for the elastic constants, 7 runs (12 atoms, 108 k-points): from 3 s (1 step) to 51 s (9 steps) on 16 vCPUs, summing to 2.4 min."]}}